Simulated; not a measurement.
{"formula": "KNaHfCl6", "space_group": "P-31c", "property": "spin–orbit splittings at the band edges", "method": {"name": "r²SCAN with spin–orbit coupling", "program": "dft", "known_error": "In our tests on 11 semiconductors with no atom heavier than tellurium, r²SCAN's split-off energies were typically 5% under the measured ones (in Carrier and Wei, arXiv:cond-mat/0403409), while its gaps are usually too narrow, and its spin splittings have had only one test against measurement (Sakano et al., arXiv:1205.3005)."}, "notes": ["The bands, and so the gap, were made self-consistent with spin–orbit coupling, with no atom moved.", "The crystal has an inversion, which with time reversal keeps every level twofold, so no band's spins are split.", "Coordinates of k are in the reciprocal axes of the conventional cell.", "The remaining notes are on the crystal's structure and ground state.", "The gap of a halide in r²SCAN+rVV10 is typically 25 to 35% too narrow, by our tests."], "values": {"r²SCAN_gap_without_the_coupling_eV": 4.82, "r²SCAN_gap_with_the_coupling_eV": 4.75, "valence_top_at": "near k = (0.33, 0, 0)", "conduction_bottom_at": "Γ", "valence_spin_splitting_meV": 0, "valence_spin_splitting_coefficient_α_eV_Å": 0, "conduction_spin_splitting_meV": 0, "conduction_spin_splitting_coefficient_α_eV_Å": 0}, "structure": {"cell": {"a": 6.873, "c": 12.675}, "sites": [["K", "2b", 0, 0, 0], ["Na", "2c", "1/3", "2/3", 0.25], ["Hf", "2d", "2/3", "1/3", 0.25], ["Cl", "12i", 0.0334, 0.385, 0.6376]], "relaxed_in": "r²SCAN+rVV10", "starting_structure": "a calculated one from the Alexandria database"}, "ground_state": {"method": "r²SCAN+rVV10", "program": "dft", "energy_above_hull_meV_per_atom": 21, "magnetic_order": "none"}, "notes_on_the_results": {"notes": ["Without the coupling, neither edge is a threefold level that lies clear of the other bands, so no split-off energy is given."]}, "run_times": {"this_property": ["r²SCAN single point, 2 runs (18 atoms): 18 s (32 k-points) and 24 s (75 k-points) on 4 vCPUs (Intel Xeon).", "r²SCAN single point with band energies, 2 runs (18 atoms, 32 k-points): 9 s (bands at 49 k-points) and 11 s (bands at 25 k-points) on 16 vCPUs.", "r²SCAN+SOC single point with band energies (18 atoms, 32 k-points, with a search for the band edges over many further k-points): 12 s on 16 vCPUs (AMD EPYC).", "Together these used 11 vCPU-minutes."]}}